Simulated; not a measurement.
{"formula": "K2Cd3SnP4", "space_group": "Cm", "property": "Mössbauer parameters", "of": {"nucleus": "119Sn"}, "method": {"name": "r²SCAN+rVV10", "program": "dft", "known_error": "In our tests its isomer shifts missed 27 measured ones by 0.12 mm/s on average, and its splittings were typically a quarter off, and too large for tin(II)."}, "notes": ["The parameters are for atoms at rest. Velocities are for the γ ray of 23.87 keV. The splitting has the sign of eQVzz, for the excited level's tabulated quadrupole moment Q of −132 mb (Stone, IAEA, INDC(NDS)-0833, 2021).", "The isomer shift is against CaSnO₃ or SnO₂, from the density at the nucleus by a straight line that is fitted to the measured shifts of 27 sites. How well it ranks similar crystals hasn't been tested.", "Spin–orbit coupling is left out, which can move the gradients at and beside Sn. In our tests it moved some heavy elements' by next to nothing, and Bi's in Bi₂Se₃ by over half."], "caution": "The crystal's structure or ground state is in some doubt; see the notes after the results.", "values": {"sites": {"Sn": {"isomer_shift_mm_per_s": 1.69, "quadrupole_splitting_mm_per_s": 0.63, "Vzz_1e21_V_per_m2": -7.05, "asymmetry": 0.71, "Vzz_axis": "at 27° to its shortest bond (to P)"}}}, "structure": {"cell": {"a": 17.584, "b": 4.295, "c": 7.464, "beta": 115.13}, "sites": [["K", "2a", 0, 0, 0], ["K", "2a", 0.4972, 0, 0.5094], ["Cd", "2a", 0.1683, 0, 0.8271], ["Cd", "2a", 0.2992, 0, 0.6264], ["Cd", "2a", 0.6688, 0, 0.3557], ["Sn", "2a", 0.8097, 0, 0.1613], ["P", "2a", 0.1265, 0, 0.4632], ["P", "2a", 0.3589, 0, 0.0328], ["P", "2a", 0.6495, 0, 0.9918], ["P", "2a", 0.861, 0, 0.5338]], "relaxed_in": "r²SCAN+rVV10", "starting_structure": "a calculated one, made by putting other elements into a structure from the Materials Project or the Crystallography Open Database and relaxing it with the learned potential PET-OMat"}, "ground_state": {"method": "r²SCAN+rVV10", "program": "dft", "energy_above_hull_meV_per_atom": 0, "magnetic_order": "none"}, "notes_on_the_results": {"notes": ["By Löwdin's projections, Sn's valence shell holds 1.30 s and 2.27 p electrons, of which the p orbital along the axis of Vzz holds 0.77 electrons, and the two across it 0.75 each on average. These counts move charge from anions to cations, so they compare only between sites with like neighbours, and to about 0.03 electron. In our tests an imbalance of under 0.2 electron followed the gradient poorly. In a few test crystals an s electron was worth about +3.6 mm/s of shift, and a p electron −0.4.", "The remaining notes are on the crystal's structure and ground state.", "The ground state's bands, in r²SCAN+rVV10, touch or overlap only slightly, and that functional can close a real gap."]}, "run_times": {"this_property": ["r²SCAN+rVV10 single point with electric field gradients, 2 runs (10 atoms): 29 s (800 k-points) and 94 s (1,620 k-points) on 16 vCPUs.", "r²SCAN+rVV10 single point (10 atoms, 384 k-points): 42 s on 16 vCPUs (Intel Xeon).", "Together these used 44 vCPU-minutes."]}}